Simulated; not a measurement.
{"formula": "MgV6O5F19", "space_group": "P1", "property": "band gap and magnetic moments under pressure", "method": {"name": "r²SCAN+U+rVV10 (U = 1 eV on V), from cells of slightly less and more volume with the shape and atoms relaxed, at 0 K", "program": "dft", "known_error": "In our tests of r²SCAN on nine mostly stiff crystals without moments, the gap's dE/d ln V was on average 1.0 eV from the measured one and its dE/dP 7 meV per GPa, though a soft crystal's error per GPa can be many times that, and those tests say nothing of a magnet's slopes."}, "notes": ["But for a few atoms, the crystal's cell is nearly 3 copies of a smaller one. The smaller cell's bands and phonon branches are folded into this one's zone, so a gap may be direct, or a state or mode lie at Γ, only by that folding.", "Its molecules, chains or layers are only weakly bound to one another, so the modulus, and any slope per GPa, is rough.", "The remaining notes are on the crystal's structure and ground state.", "In our tests on five chlorides and bromides, the gap in r²SCAN with a U was up to 1.5 eV too narrow. We have tested no fluoride, whose gap may be several eV too narrow.", "r²SCAN+U+rVV10 can choose the wrong magnetic order, or give one to a crystal that really has none.", "A U can give moments to a compound with one d electron that really has none, as it does the metal SrVO₃, and VO₂, whose ions really pair."], "caution": "Some of these results are doubtful; see the notes after them.", "values": {"gap_slope_with_pressure_meV_per_GPa": -12.7, "gap_slope_with_log_volume_eV": 0.41, "least_direct_gap_slope_with_log_volume_eV": 0.4, "log_moment_slope_with_log_volume": 0.03, "hydrostatic_bulk_modulus_GPa": 32.5}, "structure": {"cell": {"a": 5.367, "b": 5.298, "c": 13.321, "alpha": 78.28, "beta": 90.05, "gamma": 89.66}, "sites": [["Mg", "1a", 0.0123, 0.0062, -0.0171], ["V", "1a", 0.2468, 0.4666, 0.4823], ["V", "1a", 0.3241, 0.1655, 0.1629], ["V", "1a", 0.324, 0.8523, 0.802], ["V", "1a", 0.7289, 0.9395, 0.4804], ["V", "1a", 0.757, 0.6445, 0.1639], ["V", "1a", 0.7567, 0.371, 0.801], ["O", "1a", 0.5429, 0.9505, 0.158], ["O", "1a", 0.4784, 0.5762, 0.799], ["O", "1a", 0.4804, 0.4385, 0.1659], ["O", "1a", 0.5432, 0.065, 0.8044], ["O", "1a", 0.5568, 0.6986, 0.474], ["F", "1a", 0.0375, 0.7836, 0.475], ["F", "1a", -0.031, 0.3715, 0.1558], ["F", "1a", 0.0492, 0.1303, 0.8296], ["F", "1a", 0.2269, 0.0716, 0.2886], ["F", "1a", 0.2582, 0.7756, 0.942], ["F", "1a", 0.28, 0.4638, 0.6118], ["F", "1a", 0.252, 0.2416, 0.0234], ["F", "1a", 0.2197, 0.9409, 0.6769], ["F", "1a", 0.273, 0.5464, 0.3503], ["F", "1a", 0.4486, 0.1707, 0.4898], ["F", "1a", 0.7413, 0.1022, 0.3533], ["F", "1a", 0.7999, 0.3886, 0.6727], ["F", "1a", 0.7572, 0.7387, 0.0214], ["F", "1a", 0.7524, 0.2704, 0.9436], ["F", "1a", 0.7996, 0.6324, 0.292], ["F", "1a", 0.7484, 0.9209, 0.6117], ["F", "1a", 0.9634, 0.2803, 0.4883], ["F", "1a", 0.966, 0.6403, 0.8121], ["F", "1a", 1.0485, 0.883, 0.1358]], "relaxed_in": "r²SCAN+U+rVV10 (U = 1 eV on V)", "starting_structure": "a calculated one from the Materials Project"}, "ground_state": {"method": "r²SCAN+U+rVV10", "program": "dft", "energy_above_hull_meV_per_atom": 39, "band_gap_eV": 1.37, "magnetic_order": "antiferromagnetic"}, "notes_on_the_results": {"notes": ["With 2% less and more volume (steps of 0.02 in ln V), and the shape and atoms relaxed, in the same magnetic order, the pressure changes by +0.72 and −0.58 GPa, which is a bulk modulus of 32.5 GPa. Each 1% of volume changes a by 0.12%, b by 0.09% and c by 0.76%, and the angles too.", "The r²SCAN+U+rVV10 gap changes by −10 meV when squeezed and by +6 meV when stretched, so dE/d ln V is 0.41 eV and dE/dP is −12.7 meV per GPa.", "The least direct gap changes by −10 meV when squeezed and by +5 meV when stretched, so its dE/d ln V is 0.40 eV and its dE/dP is −12.2 meV per GPa. The two sides differ, so that slope is rough.", "The integral of the spin density's size, which is 0.12 μB per atom, changes by −0.05% when squeezed and by +0.06% when stretched, so d ln m/d ln V is 0.03.", "A slope of under 1 eV in the volume is within the method's error, so even its sign is unsure.", "The remaining notes are on the crystal's structure and ground state.", "The crystal's relaxation moved far from the starting structure."]}, "run_times": {"this_property": ["r²SCAN+U+rVV10 relaxation in a fixed cell, 9 runs (62 atoms, 60 k-points, spin-polarised): from 4.5 min (1 step) to 43 min (7 steps) on 16 vCPUs, summing to 2.8 h.", "r²SCAN+U+rVV10 single point with band energies, 3 runs (62 atoms, 60 k-points, bands at 37 k-points, spin-polarised): 2.3 to 3.9 min each on 16 vCPUs, summing to 9.6 min.", "Together these used 47 vCPU-hours."]}}